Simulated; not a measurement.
{"formula": "Sr2Mg3Cd", "space_group": "R-3m", "property": "orbital make-up of the electronic states", "method": {"name": "r²SCAN, with Löwdin's projections of the states", "program": "our DFT code", "known_error": "In our tests on 61 crystals, our DFT code and VASP agreed within 0.05 eV on a centre and 1 point on a share nine times in ten, but another choice of orbitals often changes a share by 10 to 60% of itself, and typically moves a centre by 0.1 eV, or by 0.3 for an early metal's d and 0.7 for a metal's p."}, "notes": ["Our DFT code projects the states on free atoms' orbitals, made orthogonal by Löwdin's method, and our own script averages over energy, so counts and shares are approximate.", "A shell's centre is the mean energy of the middle 80% of its filled states, over all its element's atoms, and its marks are the means around their 10% and 90% points. Its count includes its share of the bonds, so a formally empty shell has one too.", "In our tests against measurement (in arXiv:1505.05245 and arXiv:2007.11150), r²SCAN put the d states of Zn and Cd 1.6 to 3.2 eV too high.", "Energies are from the Fermi level, and states are counted down to −17 eV. A shell may have gaps between its marks, so its centre is a mean and needn't be a level. Weight in a distant band can pull a mark far out, and the centre too.", "Densities of states are of both spins, and are converged to about 5%, except beside narrow peaks and in dips. Those at the Fermi level are averaged over about 0.1 eV, so beside a steep edge they take in its tail.", "The empty d shell of Sr is projected on for the shares, and not for the counts.", "The d shell of Sr is wide enough to take in part of the neighbours' states, so its weight at the Fermi level can be too high."], "caution": "Some of these results are doubtful; see the notes after them.", "structure": {"cell": {"a": 6.335, "c": 15.613}, "sites": [["Sr", "6c", 0, 0, 0.3739], ["Mg", "9d", 0.5, 0, 0.5], ["Cd", "3a", 0, 0, 0]], "relaxed_in": "r²SCAN", "starting_structure": "a calculated one, made by putting other elements into a structure from the Materials Project or the Crystallography Open Database and relaxing it with the learned potential PET-OMat"}, "values": {"filled_shells": {"Cd 4d": {"electrons_per_atom": 10.0, "centre_eV": -8.83, "lower_mark_eV": -8.9, "upper_mark_eV": -8.8}}, "states_at_the_fermi_level_per_eV_per_atom": 0.73, "mean_states_per_eV_per_atom_in_ranges_from_the_fermi_level": {"−1.5 to 0 eV": 0.52, "−0.3 to 0 eV": 0.75, "0 to 0.3 eV": 0.63, "0 to 1.5 eV": 0.66}, "shares_at_the_fermi_level_percent": {"Sr 4d": 54, "the rest": 46}, "states_at_the_fermi_level_per_eV_per_atom_of_its_element": {"Sr 4d": 1.18, "Cd 4d": 0.006}}, "ground_state": {"method": "r²SCAN", "program": "our DFT code", "energy_above_hull_meV_per_atom": 15, "magnetic_order": "none"}, "notes_on_the_results": {"notes": ["Within 1.5 eV of the Fermi level the density of states, per eV and atom and averaged over about 0.1 eV, is highest (0.81) at +0.90 eV. Within 1.5 eV of the Fermi level it is lowest (0.29) at −1.15 eV.", "The rest of the states lies in shells that aren't named, such as most elements' outer s, or in no orbital, as between the atoms. At the Fermi level it is so large that the named shells are a poor description. Most metals' empty p shells aren't projected on, so their neighbours' counts and shares take in part of that weight.", "The remaining notes are on the crystal's structure and ground state.", "The crystal lies 15 meV per atom above another structure of this formula, one built by analogy with a form of Th₂Mg₃Cd, in space group P6_3/mmc."]}, "run_times": {"this_property": ["Our DFT code, r²SCAN single point with density of states, 2 runs (6 atoms, 7×7×7 k-mesh, 13×13×13 k-mesh for the density of states): 10 to 16 s each on 16 vCPUs (Intel Xeon).", "Of these, the runs added for the analysis of the shells (methods run: r²SCAN) used 2.7 vCPU-minutes.", "Of these, the runs added for the analysis of the Fermi level (methods run: r²SCAN) used 4.3 vCPU-minutes.", "A calculation may also rest on runs that weren't added for it."]}}